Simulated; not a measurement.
{"material": "amorphous Hf₀.₈Al₀.₂O₁.₁₆N₀.₅ on InGaAs₂", "family": "amorphous insulators on silicon, germanium and other cubic channels", "design": {"channel": "InGaAs2", "host": "Hf", "guest": "Al", "share": 0.2, "nitrogen": 0.3}, "what": "one periodic stack of amorphous Hf₀.₈Al₀.₂O₁.₁₆N₀.₅ and InGaAs₂(001), with two interfaces", "formula": "Al11Ga24Hf45In24As40N31O72", "method": "A stack is periodic, with two abrupt interfaces on InGaAs₂(001), and has no native oxide, interlayer, hydrogen or fixed charge. Both of the channel's faces end in Ga and In. The insulator has just enough extra anions to take the electrons of the faces' cut bonds. The channel is an unstrained, ordered cell of eight atoms, and not a random alloy. The insulator was melted and quenched between the faces by the learned potential PET-MAD, with every mass set to 25 u, under restraints that keep the channel whole, its back bonds free of anions, the anions apart and the film unpolarised. Then r²SCAN relaxed it for up to about eight steps at one k-point, with the channel's inner planes held, and lined up the two sides by the potentials at their atoms. The insulator's edges are medians over 6 cells of the glass alone, which PET-MAD quenched and r²SCAN relaxed. They are from PBE0 with 1/ε∞ of exact exchange, in one snapshot of PET-MAD's zero-point and 300 K vibrations. The channel's edges are HSE06's at r²SCAN's lattice, with the valence edge raised as spin–orbit coupling raises r²SCAN's. The code is our DFT code, but for the channel's lattice and spin–orbit shift and the glass's ε∞, which are VASP's.", "check_against_measurements": {"summary": "This method failed its check, against internal photoemission from one group on 12 channels and photoemission from seven groups on silicon. Between channels, a change in the insulator's conduction edge over the channel's valence edge was 0.68 eV off (root mean square), where 0.5 was allowed and predicting no change gives 0.70. A change of insulator was 0.69 eV off for electrons, against 0.64, and 0.87 for holes, against 0.92. Without silica, both were about twice as far off as predicting no change. Against internal photoemission, the conduction edges of insulators other than silica lay 0.5 eV too low on silicon, on average, and 0.5 eV too high on germanium. Barriers for holes were 0.7 eV too high on average, and Al₂O₃'s and HfO₂'s on silicon 0.9 to 2.3 eV too high. Nine of the alloy channels weren't compared, SiGe among them. The channel's gap, which the barrier for electrons subtracts, is unchecked, as are the density, the permittivity and the bonds.", "properties": {}}, "caveats": ["The potential feels no long-range field, and it sets where the ions near the interface end up, and so the interface's dipole. Melting eight pairs again in r²SCAN moved their mean barriers by up to 0.7 eV, and the standard errors leave that out.", "A stack has a gap if r²SCAN gives it over 0.3 eV at its one k-point. The others are averaged in, and the mean is unsound if they are the majority.", "By our own rule, a cell is partly crystallised if its cations' strongest Bragg peak is over half a perfect crystal's. Glassy ones have 0.15 to 0.4 of it, and some lie between.", "The hybrid's gaps of these glasses can miss those of real films by about 2 eV either way. Silica's is 9.9 eV against a measured 8.9 (Afanas'ev and Stesmans, 2000)."], "against_photoemission": "This very pair wasn't compared. In the check's HfO₂ on InGaAs₂, the insulator's conduction edge over the channel's valence edge is within 0.1 eV of one group's measured value, and the barrier for holes is 0.55 eV above what follows from that group's gap of the insulator. Nitrogen moves the valence edge, and this design may miss by another amount.", "this_stack": {"electron_barrier_ev": 2.249, "hole_barrier_ev": 1.551, "r2scan_gap_at_one_k_point_ev": 1.438}, "mean_of_all_stacks": {"electron_barrier_ev": 2.188, "hole_barrier_ev": 1.612, "percent_with_a_gap": 100.0}, "partly_crystallised": false, "strongest_bragg_peak_of_the_cations": 0.256, "mean_atom_of_the_channel_faces": {"bonds_to_insulator_anions": 1.812, "bonds_to_insulator_cations": 0.062, "bonds_along_the_face": 0.0, "share_with_under_four_bonds": 0.188}, "largest_force_left_ev_angstrom": 0.067, "quench_ps": 13.8, "structure_from_learned_potential": {"lattice_angstrom": [[11.782, 0.0, 0.0], [0.0, 11.782, 0.0], [0.0, 0.0, 32.403]], "sites_fractional": [["Ga", 0.0035, 0.9726, 0.4602], ["In", 0.2596, 0.2767, 0.447], ["Ga", 0.9832, 0.4899, 0.4437], ["In", 0.2945, 0.7761, 0.4651], ["Ga", 0.4708, 0.9862, 0.4419], ["In", 0.7763, 0.2816, 0.4462], ["Ga", 0.491, 0.4771, 0.4631], ["In", 0.772, 0.8002, 0.4652], ["As", 0.1147, 0.3788, 0.4017], ["As", 0.3803, 0.1342, 0.4038], ["As", 0.1234, 0.8582, 0.4131], ["As", 0.3944, 0.6252, 0.4162], ["As", 0.6076, 0.3758, 0.4099], ["As", 0.8972, 0.1179, 0.4132], ["As", 0.6227, 0.88, 0.4096], ["As", 0.8729, 0.6447, 0.412], ["Ga", 0.0001, 0.2443, 0.3627], ["In", 0.2414, 0.9939, 0.3638], ["Ga", 0.0001, 0.7492, 0.3644], ["In", 0.2592, 0.5118, 0.3642], ["Ga", 0.5035, 0.2522, 0.3611], ["In", 0.7562, 0.0061, 0.364], ["Ga", 0.5033, 0.748, 0.3653], ["In", 0.7485, 0.5067, 0.3652], ["As", 0.1151, 0.125, 0.3181], ["As", 0.385, 0.375, 0.3181], ["As", 0.1151, 0.625, 0.3181], ["As", 0.385, 0.875, 0.3181], ["As", 0.6151, 0.125, 0.3181], ["As", 0.885, 0.375, 0.3181], ["As", 0.6151, 0.625, 0.3181], ["As", 0.885, 0.875, 0.3181], ["Ga", 0.0, 0.0, 0.2727], ["In", 0.25, 0.25, 0.2727], ["Ga", 0.0, 0.5, 0.2727], ["In", 0.25, 0.75, 0.2727], ["Ga", 0.5, 0.0, 0.2727], ["In", 0.75, 0.25, 0.2727], ["Ga", 0.5, 0.5, 0.2727], ["In", 0.75, 0.75, 0.2727], ["As", 0.1151, 0.375, 0.2272], ["As", 0.385, 0.125, 0.2272], ["As", 0.1151, 0.875, 0.2272], ["As", 0.385, 0.625, 0.2272], ["As", 0.6151, 0.375, 0.2272], ["As", 0.885, 0.125, 0.2272], ["As", 0.6151, 0.875, 0.2272], ["As", 0.885, 0.625, 0.2272], ["Ga", 0.0, 0.25, 0.1818], ["In", 0.25, 0.0, 0.1818], ["Ga", 0.0, 0.75, 0.1818], ["In", 0.25, 0.5, 0.1818], ["Ga", 0.5, 0.25, 0.1818], ["In", 0.75, 0.0, 0.1818], ["Ga", 0.5, 0.75, 0.1818], ["In", 0.75, 0.5, 0.1818], ["As", 0.1151, 0.125, 0.1363], ["As", 0.385, 0.375, 0.1363], ["As", 0.1151, 0.625, 0.1363], ["As", 0.385, 0.875, 0.1363], ["As", 0.6151, 0.125, 0.1363], ["As", 0.885, 0.375, 0.1363], ["As", 0.6151, 0.625, 0.1363], ["As", 0.885, 0.875, 0.1363], ["Ga", 0.9959, 0.0097, 0.0906], ["In", 0.2479, 0.2563, 0.0899], ["Ga", 0.0028, 0.4973, 0.0886], ["In", 0.2433, 0.7537, 0.0912], ["Ga", 0.4964, 0.0085, 0.0926], ["In", 0.7586, 0.2451, 0.0893], ["Ga", 0.4962, 0.5057, 0.0903], ["In", 0.7491, 0.7477, 0.0916], ["As", 0.1275, 0.3812, 0.0375], ["As", 0.3965, 0.1426, 0.0469], ["As", 0.1105, 0.8875, 0.0473], ["As", 0.3814, 0.6391, 0.0417], ["As", 0.6206, 0.3794, 0.0475], ["As", 0.8992, 0.133, 0.0365], ["As", 0.6269, 0.8933, 0.0499], ["As", 0.8825, 0.6256, 0.0437], ["Ga", 0.0608, 0.222, 0.9886], ["In", 0.2643, 0.0094, 0.0062], ["Ga", 0.951, 0.8016, 0.0088], ["In", 0.2458, 0.5289, 0.9896], ["Ga", 0.5436, 0.2423, 0.9971], ["In", 0.7433, 0.0156, 0.9948], ["Ga", 0.4722, 0.8128, 0.013], ["In", 0.7725, 0.4725, 0.0004], ["O", 0.7315, 0.7071, 0.7516], ["Hf", 0.2374, 0.3629, 0.7185], ["N", 0.0661, 0.004, 0.656], ["Hf", 0.0648, 0.5686, 0.6719], ["Al", 0.3041, 0.9322, 0.8459], ["O", 0.2925, 0.0262, 0.6503], ["N", 0.9051, 0.9403, 0.5871], ["O", 0.7072, 0.5546, 0.6901], ["Hf", 0.8373, 0.4996, 0.8987], ["N", 0.1734, 0.8841, 0.7183], ["Hf", 0.5767, 0.497, 0.834], ["O", 0.2653, 0.4688, 0.7804], ["Hf", 0.6146, 0.7058, 0.6301], ["Hf", 0.0385, 0.8727, 0.5547], ["Al", 0.8913, 0.7977, 0.9246], ["O", 0.0137, 0.7742, 0.9589], ["O", 0.7503, 0.0133, 0.6667], ["O", 0.6408, 0.1018, 0.8108], ["O", 0.1488, 0.0985, 0.9692], ["O", 0.5238, 0.2752, 0.541], ["Hf", 0.9593, 0.2393, 0.8795], ["Hf", 0.3329, 0.611, 0.6568], ["O", 0.2136, 0.4691, 0.6499], ["Hf", 0.1729, 0.1447, 0.6218], ["N", 0.3124, 0.9754, 0.9017], ["O", 0.4509, 0.254, 0.8064], ["O", 0.9653, 0.6264, 0.7235], ["Hf", 0.1134, 0.5884, 0.5327], ["Al", 0.6738, 0.1147, 0.7575], ["N", 0.9796, 0.4179, 0.8788], ["Hf", 0.966, 0.3046, 0.6782], ["Al", 0.2512, 0.1147, 0.7834], ["O", 0.2508, 0.2755, 0.5922], ["O", 0.727, 0.1449, 0.5937], ["N", 0.0455, 0.7738, 0.8814], ["N", 0.6998, 0.4208, 0.869], ["O", 0.1662, 0.8179, 0.5913], ["Hf", 0.4243, 0.9316, 0.6288], ["Hf", 0.6133, 0.4119, 0.5611], ["Hf", 0.3198, 0.3493, 0.8215], ["Hf", 0.5284, 0.8247, 0.8573], ["O", 0.4222, 0.719, 0.5315], ["O", 0.1567, 0.0443, 0.5732], ["Hf", 0.3717, 0.6148, 0.889], ["O", 0.3376, 0.6383, 0.594], ["Hf", 0.6808, 0.1665, 0.6536], ["O", 0.208, 0.7286, 0.5214], ["O", 0.7849, 0.6894, 0.625], ["Hf", 0.8067, 0.0382, 0.5482], ["O", 0.2544, 0.7234, 0.9342], ["Hf", 0.0068, 0.9288, 0.8509], ["O", 0.2138, 0.4512, 0.5453], ["Al", 0.7567, 0.4396, 0.6579], ["O", 0.24, 0.2616, 0.771], ["Hf", 0.1686, 0.7235, 0.8397], ["N", 0.5193, 0.118, 0.6327], ["Hf", 0.5338, 0.8628, 0.5324], ["N", 0.3347, 0.7584, 0.8494], ["Hf", 0.833, 0.6908, 0.6912], ["Hf", 0.8859, 0.3351, 0.5303], ["N", 0.7974, 0.3907, 0.9457], ["O", 0.1569, 0.6826, 0.7796], ["O", 0.355, 0.4954, 0.7087], ["O", 0.792, 0.297, 0.6741], ["O", 0.6619, 0.3912, 0.6201], ["Hf", 0.2181, 0.1328, 0.9098], ["O", 0.1096, 0.0717, 0.7715], ["N", 0.6303, 0.0109, 0.5337], ["O", 0.5573, 0.8406, 0.5997], ["O", 0.8335, 0.8669, 0.975], ["O", 0.6894, 0.8542, 0.8286], ["O", 0.9904, 0.4527, 0.5593], ["O", 0.5535, 0.6507, 0.8529], ["Hf", 0.1542, 0.0632, 0.7103], ["Hf", 0.3999, 0.3383, 0.9147], ["O", 0.8591, 0.9166, 0.8908], ["Hf", 0.2689, 0.0363, 0.5264], ["O", 0.4332, 0.4406, 0.5721], ["O", 0.9726, 0.245, 0.8198], ["O", 0.5853, 0.6054, 0.5812], ["Hf", 0.741, 0.0107, 0.8593], ["N", 0.5596, 0.5258, 0.511], ["Al", 0.1071, 0.6998, 0.9282], ["N", 0.622, 0.1276, 0.9662], ["O", 0.0077, 0.1745, 0.7144], ["N", 0.669, 0.7663, 0.5149], ["O", 0.7974, 0.1722, 0.8873], ["O", 0.9808, 0.7064, 0.5498], ["N", 0.5782, 0.984, 0.8857], ["Hf", 0.9042, 0.5935, 0.5931], ["N", 0.3212, 0.4813, 0.9346], ["O", 0.0981, 0.5564, 0.9467], ["O", 0.3022, 0.0916, 0.833], ["N", 0.8724, 0.0044, 0.8115], ["N", 0.9046, 0.4958, 0.6498], ["O", 0.7796, 0.5375, 0.5533], ["O", 0.3733, 0.3793, 0.4815], ["Hf", 0.138, 0.4356, 0.903], ["N", 0.0428, 0.2663, 0.6255], ["N", 0.2441, 0.2987, 0.8766], ["N", 0.9026, 0.3807, 0.4727], ["O", 0.2039, 0.5688, 0.8673], ["Al", 0.6685, 0.6225, 0.5308], ["N", 0.9925, 0.7636, 0.6585], ["O", 0.2431, 0.1935, 0.5034], ["O", 0.3622, 0.9053, 0.5683], ["O", 0.0753, 0.4134, 0.708], ["O", 0.7233, 0.3223, 0.5271], ["Hf", 0.5564, 0.1308, 0.5694], ["O", 0.9651, 0.8068, 0.7948], ["Hf", 0.133, 0.4035, 0.5996], ["O", 0.1108, 0.9564, 0.5041], ["O", 0.3862, 0.1261, 0.5566], ["N", 0.2579, 0.2157, 0.6854], ["Hf", 0.1577, 0.8375, 0.6554], ["O", 0.8852, 0.8511, 0.7191], ["O", 0.4663, 0.7591, 0.9137], ["Hf", 0.0493, 0.7715, 0.7413], ["Hf", 0.6782, 0.2926, 0.9131], ["Al", 0.3453, 0.8419, 0.9301], ["Al", 0.4466, 0.5843, 0.5556], ["O", 0.5663, 0.5193, 0.772], ["Hf", 0.5901, 0.6313, 0.73], ["Hf", 0.3504, 0.3112, 0.5415], ["O", 0.0567, 0.0831, 0.8785], ["Hf", 0.2944, 0.6119, 0.7518], ["Hf", 0.9151, 0.9285, 0.6506], ["N", 0.4043, 0.9146, 0.9766], ["N", 0.3284, 0.0432, 0.7402], ["Hf", 0.357, 0.8709, 0.7199], ["O", 0.689, 0.9639, 0.7469], ["N", 0.3363, 0.8, 0.6572], ["O", 0.8834, 0.926, 0.4957], ["N", 0.4919, 0.947, 0.6895], ["O", 0.7996, 0.1845, 0.7517], ["O", 0.5854, 0.1611, 0.7139], ["Hf", 0.4198, 0.1213, 0.6923], ["O", 0.8998, 0.1658, 0.5294], ["N", 0.1995, 0.6591, 0.6985], ["O", 0.4305, 0.7234, 0.745], ["N", 0.3619, 0.1835, 0.9429], ["O", 0.1657, 0.9016, 0.8262], ["Hf", 0.8006, 0.8576, 0.7797], ["O", 0.5047, 0.6288, 0.6689], ["O", 0.0825, 0.5656, 0.4768], ["O", 0.674, 0.7894, 0.6824], ["O", 0.0829, 0.5828, 0.6068], ["Hf", 0.9429, 0.1383, 0.7768], ["Al", 0.2987, 0.7648, 0.565], ["Hf", 0.4813, 0.0564, 0.9345], ["N", 0.4266, 0.454, 0.859], ["Hf", 0.4885, 0.1103, 0.837], ["O", 0.5466, 0.3488, 0.9507], ["O", 0.0705, 0.2706, 0.9326], ["N", 0.3931, 0.927, 0.4868], ["Al", 0.6462, 0.9315, 0.6966], ["O", 0.4443, 0.9372, 0.8204], ["O", 0.5276, 0.2099, 0.8862], ["O", 0.8332, 0.6622, 0.9144]]}, "structure_after_r2scan": {"lattice_angstrom": [[11.782, 0.0, 0.0], [0.0, 11.782, 0.0], [0.0, 0.0, 32.403]], "sites_fractional": [["Ga", 0.9971, 0.9658, 0.4604], ["In", 0.2531, 0.2673, 0.4471], ["Ga", 0.979, 0.4813, 0.4445], ["In", 0.2873, 0.7678, 0.4645], ["Ga", 0.4669, 0.9798, 0.4435], ["In", 0.7611, 0.2723, 0.4515], ["Ga", 0.4843, 0.4656, 0.4621], ["In", 0.7669, 0.7912, 0.4652], ["As", 0.1116, 0.3737, 0.4017], ["As", 0.3797, 0.1294, 0.4043], ["As", 0.1191, 0.8534, 0.4128], ["As", 0.3921, 0.6206, 0.416], ["As", 0.6049, 0.3699, 0.4091], ["As", 0.891, 0.1163, 0.4151], ["As", 0.619, 0.8748, 0.4097], ["As", 0.8721, 0.6395, 0.4124], ["Ga", 0.995, 0.2404, 0.3633], ["In", 0.239, 0.9905, 0.3643], ["Ga", 0.9974, 0.746, 0.3641], ["In", 0.2562, 0.5085, 0.3647], ["Ga", 0.5008, 0.2485, 0.361], ["In", 0.7536, 0.0036, 0.3648], ["Ga", 0.5001, 0.7448, 0.3654], ["In", 0.746, 0.5031, 0.3658], ["As", 0.1151, 0.125, 0.3181], ["As", 0.385, 0.375, 0.3181], ["As", 0.1151, 0.625, 0.3181], ["As", 0.385, 0.875, 0.3181], ["As", 0.6151, 0.125, 0.3181], ["As", 0.885, 0.375, 0.3181], ["As", 0.6151, 0.625, 0.3181], ["As", 0.885, 0.875, 0.3181], ["Ga", 0.0, 0.0, 0.2727], ["In", 0.25, 0.25, 0.2727], ["Ga", 0.0, 0.5, 0.2727], ["In", 0.25, 0.75, 0.2727], ["Ga", 0.5, 0.0, 0.2727], ["In", 0.75, 0.25, 0.2727], ["Ga", 0.5, 0.5, 0.2727], ["In", 0.75, 0.75, 0.2727], ["As", 0.1151, 0.375, 0.2272], ["As", 0.385, 0.125, 0.2272], ["As", 0.1151, 0.875, 0.2272], ["As", 0.385, 0.625, 0.2272], ["As", 0.6151, 0.375, 0.2272], ["As", 0.885, 0.125, 0.2272], ["As", 0.6151, 0.875, 0.2272], ["As", 0.885, 0.625, 0.2272], ["Ga", 0.0, 0.25, 0.1818], ["In", 0.25, 0.0, 0.1818], ["Ga", 0.0, 0.75, 0.1818], ["In", 0.25, 0.5, 0.1818], ["Ga", 0.5, 0.25, 0.1818], ["In", 0.75, 0.0, 0.1818], ["Ga", 0.5, 0.75, 0.1818], ["In", 0.75, 0.5, 0.1818], ["As", 0.1151, 0.125, 0.1363], ["As", 0.385, 0.375, 0.1363], ["As", 0.1151, 0.625, 0.1363], ["As", 0.385, 0.875, 0.1363], ["As", 0.6151, 0.125, 0.1363], ["As", 0.885, 0.375, 0.1363], ["As", 0.6151, 0.625, 0.1363], ["As", 0.885, 0.875, 0.1363], ["Ga", 0.9975, 0.0071, 0.0901], ["In", 0.2475, 0.2562, 0.0893], ["Ga", 0.0039, 0.4946, 0.0882], ["In", 0.2454, 0.7509, 0.0905], ["Ga", 0.4979, 0.0054, 0.0926], ["In", 0.758, 0.2456, 0.0886], ["Ga", 0.4975, 0.5032, 0.0902], ["In", 0.751, 0.7443, 0.0916], ["As", 0.123, 0.3747, 0.0365], ["As", 0.3957, 0.137, 0.0474], ["As", 0.1102, 0.8825, 0.047], ["As", 0.3823, 0.6312, 0.0414], ["As", 0.6162, 0.3747, 0.0464], ["As", 0.8954, 0.1264, 0.0368], ["As", 0.6266, 0.8881, 0.0501], ["As", 0.8811, 0.6191, 0.0439], ["Ga", 0.0552, 0.209, 0.9882], ["In", 0.2646, 0.0034, 0.0057], ["Ga", 0.9494, 0.7946, 0.009], ["In", 0.2453, 0.52, 0.9887], ["Ga", 0.5397, 0.2301, 0.9975], ["In", 0.7423, 0.0052, 0.9938], ["Ga", 0.4718, 0.805, 0.0136], ["In", 0.7715, 0.4653, 0.9998], ["O", 0.7235, 0.6859, 0.7528], ["Hf", 0.2306, 0.3417, 0.7167], ["N", 0.0587, 0.9826, 0.6562], ["Hf", 0.0583, 0.5462, 0.6721], ["Al", 0.2976, 0.9139, 0.8469], ["O", 0.2841, 0.003, 0.6503], ["N", 0.9004, 0.9267, 0.5863], ["O", 0.7031, 0.5312, 0.6913], ["Hf", 0.8302, 0.4833, 0.8992], ["N", 0.1667, 0.8638, 0.7185], ["Hf", 0.5694, 0.4776, 0.8344], ["O", 0.2559, 0.4489, 0.7799], ["Hf", 0.6083, 0.686, 0.6295], ["Hf", 0.0379, 0.8622, 0.5553], ["Al", 0.8955, 0.7798, 0.9232], ["O", 0.0114, 0.7556, 0.9606], ["O", 0.7425, 0.9879, 0.6666], ["O", 0.6336, 0.0834, 0.8106], ["O", 0.1422, 0.085, 0.9695], ["O", 0.5163, 0.258, 0.5417], ["Hf", 0.9521, 0.2217, 0.8789], ["Hf", 0.3291, 0.5908, 0.6557], ["O", 0.2071, 0.4473, 0.6497], ["Hf", 0.1688, 0.1252, 0.6218], ["N", 0.3088, 0.9594, 0.9024], ["O", 0.4433, 0.2345, 0.8069], ["O", 0.9603, 0.6064, 0.7234], ["Hf", 0.1108, 0.5774, 0.5341], ["Al", 0.6678, 0.0931, 0.7574], ["N", 0.9715, 0.401, 0.8789], ["Hf", 0.957, 0.2834, 0.678], ["Al", 0.245, 0.0945, 0.7834], ["O", 0.2416, 0.2568, 0.5909], ["O", 0.7178, 0.1276, 0.5938], ["N", 0.0383, 0.758, 0.8834], ["N", 0.6917, 0.4041, 0.8709], ["O", 0.1627, 0.7985, 0.5915], ["Hf", 0.4177, 0.9106, 0.6295], ["Hf", 0.6061, 0.3956, 0.559], ["Hf", 0.3114, 0.3297, 0.8207], ["Hf", 0.5225, 0.8081, 0.8583], ["O", 0.4167, 0.7042, 0.5303], ["O", 0.1509, 0.0215, 0.5731], ["Hf", 0.3679, 0.5983, 0.889], ["O", 0.3328, 0.6219, 0.5929], ["Hf", 0.6748, 0.1408, 0.6544], ["O", 0.2028, 0.7187, 0.5206], ["O", 0.7775, 0.6673, 0.6252], ["Hf", 0.8012, 0.0252, 0.5473], ["O", 0.2508, 0.7078, 0.9377], ["Hf", 0.0002, 0.9136, 0.8508], ["O", 0.2088, 0.4354, 0.5454], ["Al", 0.7507, 0.4204, 0.6569], ["O", 0.2349, 0.2404, 0.7694], ["Hf", 0.1601, 0.7068, 0.8402], ["N", 0.5131, 0.0948, 0.6334], ["Hf", 0.5299, 0.8462, 0.5325], ["N", 0.3257, 0.7432, 0.8513], ["Hf", 0.8268, 0.669, 0.6919], ["Hf", 0.8765, 0.3294, 0.5299], ["N", 0.7924, 0.3744, 0.9467], ["O", 0.1556, 0.6675, 0.7796], ["O", 0.3486, 0.4737, 0.708], ["O", 0.7826, 0.2761, 0.6722], ["O", 0.6595, 0.3818, 0.6171], ["Hf", 0.2126, 0.1173, 0.9097], ["O", 0.102, 0.0522, 0.7721], ["N", 0.6235, 0.9953, 0.5332], ["O", 0.5516, 0.8216, 0.5996], ["O", 0.8351, 0.8592, 0.9751], ["O", 0.6837, 0.8347, 0.8297], ["O", 0.9855, 0.4383, 0.5597], ["O", 0.5411, 0.6303, 0.8541], ["Hf", 0.1468, 0.0423, 0.7107], ["Hf", 0.3949, 0.3224, 0.914], ["O", 0.8543, 0.8997, 0.891], ["Hf", 0.2652, 0.021, 0.5261], ["O", 0.4284, 0.4264, 0.5711], ["O", 0.9622, 0.2281, 0.8193], ["O", 0.5815, 0.5899, 0.5793], ["Hf", 0.735, 0.993, 0.8596], ["N", 0.5539, 0.5118, 0.51], ["Al", 0.1048, 0.6832, 0.9294], ["N", 0.6187, 0.1157, 0.9664], ["O", 0.0004, 0.1537, 0.7139], ["N", 0.6652, 0.7507, 0.5146], ["O", 0.7913, 0.1547, 0.8881], ["O", 0.977, 0.6929, 0.5512], ["N", 0.573, 0.9676, 0.8859], ["Hf", 0.8999, 0.5783, 0.5928], ["N", 0.3214, 0.4671, 0.9348], ["O", 0.0947, 0.5394, 0.9472], ["O", 0.2947, 0.0736, 0.8332], ["N", 0.8661, 0.986, 0.8114], ["N", 0.899, 0.4755, 0.6493], ["O", 0.777, 0.5178, 0.5511], ["O", 0.3679, 0.3674, 0.4812], ["Hf", 0.129, 0.419, 0.903], ["N", 0.0382, 0.2471, 0.6263], ["N", 0.2365, 0.2822, 0.8767], ["N", 0.8979, 0.3712, 0.4724], ["O", 0.1961, 0.5544, 0.8685], ["Al", 0.6652, 0.606, 0.5298], ["N", 0.9841, 0.744, 0.6577], ["O", 0.2406, 0.178, 0.5024], ["O", 0.3581, 0.8888, 0.5682], ["O", 0.0679, 0.3908, 0.7077], ["O", 0.7124, 0.3082, 0.5206], ["Hf", 0.5482, 0.1131, 0.5699], ["O", 0.9604, 0.7866, 0.7958], ["Hf", 0.1258, 0.3846, 0.5991], ["O", 0.1053, 0.9431, 0.5031], ["O", 0.3779, 0.1102, 0.5579], ["N", 0.2523, 0.1944, 0.684], ["Hf", 0.1517, 0.8164, 0.6557], ["O", 0.8787, 0.8275, 0.7204], ["O", 0.4616, 0.7436, 0.915], ["Hf", 0.0435, 0.7516, 0.7417], ["Hf", 0.6723, 0.2745, 0.9143], ["Al", 0.3411, 0.8264, 0.9315], ["Al", 0.4421, 0.5698, 0.554], ["O", 0.5593, 0.5001, 0.7724], ["Hf", 0.5847, 0.6094, 0.7296], ["Hf", 0.3433, 0.2972, 0.5414], ["O", 0.0491, 0.0671, 0.8787], ["Hf", 0.2873, 0.5899, 0.7507], ["Hf", 0.9082, 0.9079, 0.6497], ["N", 0.4014, 0.9039, 0.9772], ["N", 0.3217, 0.0219, 0.7403], ["Hf", 0.3516, 0.8499, 0.721], ["O", 0.6838, 0.9426, 0.7473], ["N", 0.3318, 0.7776, 0.6575], ["O", 0.8752, 0.9192, 0.495], ["N", 0.4854, 0.9251, 0.6904], ["O", 0.7928, 0.1637, 0.7507], ["O", 0.5785, 0.1391, 0.7142], ["Hf", 0.4141, 0.1009, 0.6925], ["O", 0.8891, 0.1585, 0.5299], ["N", 0.1925, 0.6387, 0.6977], ["O", 0.4233, 0.7004, 0.7447], ["N", 0.3544, 0.1676, 0.943], ["O", 0.159, 0.8842, 0.8276], ["Hf", 0.7945, 0.836, 0.7803], ["O", 0.5001, 0.6046, 0.6676], ["O", 0.076, 0.5548, 0.4787], ["O", 0.6652, 0.7647, 0.6834], ["O", 0.0784, 0.5651, 0.6074], ["Hf", 0.9357, 0.1201, 0.7764], ["Al", 0.2944, 0.7497, 0.5645], ["Hf", 0.476, 0.043, 0.9345], ["N", 0.4185, 0.4343, 0.8584], ["Hf", 0.4819, 0.0913, 0.8371], ["O", 0.5397, 0.3321, 0.9513], ["O", 0.0646, 0.2567, 0.9326], ["N", 0.3863, 0.9156, 0.4867], ["Al", 0.6391, 0.907, 0.6974], ["O", 0.4377, 0.9189, 0.821], ["O", 0.5215, 0.191, 0.8869], ["O", 0.8295, 0.6454, 0.9162]]}, "definitions": "The barrier for holes is the channel's valence edge less the insulator's, and that for electrons is the insulator's conduction edge less the channel's. By our own rule, the glass's valence edge passes over one filled level for every 20 anions, which in oxides usually puts it 0.2 to 0.7 eV under the highest, and with nitrogen can put it further. Its conduction edge passes over up to as many empty levels that are spread over fewer than ten atoms.", "run_times": ["r²SCAN and HSE06 on the channel's crystal in our DFT code (8 atoms): 279 s on 16 vCPUs (AMD EPYC).", "melt, quench and vibrations of the glass with PET-MAD, 6 runs (106 atoms): 945 to 2,847 s each on 4 vCPUs (AMD EPYC, Intel Xeon).", "r²SCAN relaxation of the glass in our DFT code, 6 runs (106 atoms): 215 to 670 s each on 16 vCPUs (AMD EPYC, Intel Xeon).", "levels of the glass in our DFT code, once with HSE06 and twice with dielectric-dependent PBE0, 6 runs (106 atoms): 436 to 1,176 s each on 16 vCPUs (AMD EPYC, Intel Xeon).", "melt and quench of the insulator on the channel with PET-MAD, 10 runs (247 atoms): 934 to 1,339 s each on 16 vCPUs (AMD EPYC).", "r²SCAN relaxation of the stack in our DFT code, 10 runs (247 atoms): 540 to 1,476 s each on 16 vCPUs (Intel Xeon)."]}